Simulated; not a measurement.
{"formula": "Ca2Ru2Ga3", "space_group": "C2/m", "property": "Bader charges", "method": {"name": "r²SCAN, with Bader's analysis of the density", "program": "our DFT code", "known_error": "In our tests on over 100 crystals, our DFT code's and VASP's mean charges of an element differed by 0.01 e in the median, and by about 0.3 e at most, in perchlorates, where our DFT code's match a calculation with all the electrons."}, "notes": ["Sites are numbered by element in the order of the structure's list, and are given only where an element's atoms differ by 0.05 e or more.", "A Bader charge is not an oxidation state: in a salt it's usually smaller, and in an alloy it also counts how the atoms share the space.", "Our own script averages the atoms' charges, and gives any maximum of the density on a bond between two like atoms of a non-metal or metalloid to those atoms.", "Electrons between the atoms, as in an electride, count as an atom's unless the density has a maximum there."], "values": {"mean_charges_e": {"Ca": 1.35, "Ru": -1.14, "Ga": -0.14}, "charges_of_unlike_sites_e": {"Ga1": -0.06, "Ga2": -0.18}, "mean_basin_volumes_Å3": {"Ca": 14.5, "Ru": 24.7, "Ga": 19.8}}, "structure": {"cell": {"a": 10.57, "b": 3.894, "c": 7.454, "beta": 116.16}, "sites": [["Ca", "4i", 0.3599, 0, 0.2334], ["Ru", "4i", 0.3742, 0, 0.7947], ["Ga", "2a", 0, 0, 0], ["Ga", "4i", 0.1554, 0, 0.4447]], "relaxed_in": "r²SCAN", "starting_structure": "a calculated one from the Open Quantum Materials Database"}, "ground_state": {"method": "r²SCAN", "program": "our DFT code", "energy_above_hull_meV_per_atom": 53, "magnetic_order": "none"}, "run_times": {"this_property": ["Our DFT code, r²SCAN single point with Bader charges (7 atoms, 735 k-points): 11 s on 16 vCPUs (AMD EPYC)."]}}